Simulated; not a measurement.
{"material": "Mg₂Cu on GaN(0001)", "family": "contacts to nitride semiconductors", "design": {"semiconductor": "GaN", "face": "(0001)", "contact": "Mg2Cu"}, "name": "Mg₂Cu on GaN(0001)", "semiconductor": "GaN", "semiconductor_face": "(0001)", "contact": "Mg2Cu", "contact_structure": "relaxed from COD 1525235", "contact_space_group": "Fddd", "spin": "none, so any magnetic order is left out", "terminating_element": null, "segregated_element": null, "method": "Periodic cells of alternating semiconductor and contact, each with two interfaces and its own orientation of the contact, which takes the strain. The learned potential PET-MAD chose each cell's endings and arrangement. Our DFT code then relaxed all but the semiconductor's middle in r²SCAN (PAW, 480 eV). A barrier joins r²SCAN's Fermi level to the bulk's HSE06 band edges through the electrostatic potential in that middle, with spin–orbit coupling in the valence edge. It is the named face's, and the interface energy is the mean of that face's and the opposite one's. The interface energy is against the bulk semiconductor and the strained contact, whose strain energy is the learned potential's, at the chemical potentials given, which are in the middle of any range that is left free, and against the pure element for any added atoms. That with no reservoir has each cell at the potentials that favour it least, of those that the two crystals allow. A relaxation has settled once its forces are under 0.12 eV/Å and the next step promises under 0.03 eV, or once they are under 0.35 eV/Å and two steps have gained under 0.03 eV.", "check_against_measurements": {"summary": "This method failed its comparison with measurements on such contacts. Against published electron barriers of 13 contacts on GaN and AlN, it was 1.16 eV off (root mean square), though studies of n-type and p-type layers differ by more than that among themselves. Within one study, the difference between two contacts was 1.00 eV off, which is worse than the 0.42 eV of predicting none. AlGaN₂, BN, most compounds and interface energies are unchecked. That comparison came before the search was made to favour stoichiometric faces, and a rerun of most of its cases was still worse than predicting none. The calculated gaps of GaN and AlN are 3.15 and 5.61 eV, against a measured 3.43 (Liu et al., MRS Proceedings) and 6.02 (Physical Review B 82, 075208, 2010). So these values are this method's, and aren't known to be a real contact's.", "properties": {}}, "notes": ["on this polar face the barrier is rough, as the potential's slope in the semiconductor's middle is followed in a straight line to the face", "every interface is clean and at 0 K; the search lets the outer 3 to 4 Å of each crystal mix, which for a reactive metal can take up most or all of the contact, as that may be only 11 Å thick", "the search is short and can miss the lowest arrangement, and the barriers have no image lowering or band bending", "the k-mesh is shifted to leave out the zone's centre, so states at a band's very edge aren't sampled; a negative barrier means that the Fermi level lies in the band, and its size is rough", "VASP supplied the band edges' small steps from the k-mesh to the true extrema, and the spin–orbit shift", "in choosing the cells, any more or less N than a stoichiometric face has was priced at whichever end of the semiconductor's range of chemical potentials favours it least", "the search could add or remove outer atoms, so the element that meets the contact needn't be the one that usually ends this face"], "caution": "Some of these results are doubtful; see the notes after them.", "electron_barrier_eV": 1.04, "hole_barrier_eV": 2.11, "hse06_band_gap_eV": 3.15, "interface_energy_J_per_m2": 1.13, "interface_energy_with_no_reservoir_J_per_m2": 1.38, "values_are": "means over the cells", "cells_without_a_result": 0, "barrier_standard_error_eV": 0.44, "barrier_standard_error_is": "from these cells' scatter", "chemical_potentials_against_the_elements_eV": {"Ga": -0.65, "N": -0.65, "Mg": -0.07, "Cu": -0.15}, "cells": [{"contact_face": "(001)", "contact_strains_percent": [6.9, 5.7], "area_angstrom2": 26.4, "formula": "Cu6Ga26Mg15N27", "electron_barrier_eV": 0.15, "hole_barrier_eV": 3.0, "interface_energy_J_per_m2": 1.05, "rough_electron_barrier_at_the_opposite_face_eV": 0.42, "depth_of_the_deepest_atom_whose_bonding_differs_from_the_bulks_angstrom": 5.1, "k_mesh": [6, 6, 1], "largest_force_eV_per_angstrom": 0.089, "relaxation_settled": true, "thickest_mixed_layer_angstrom": 0.3, "contact_atoms": 21, "contact_atoms_over_3.6_angstrom_from_the_semiconductors": 15, "structure_from_the_learned_potential": {"lattice_angstrom": [[0.0, 5.523, 0.0], [-4.783, -2.761, 0.0], [1.472, 0.886, 38.933]], "species": ["Mg", "Cu", "Cu", "Mg", "Mg", "Mg", "N", "N", "N", "Ga", "Ga", "Ga", "N", "N", "N", "Ga", "Ga", "Ga", "N", "N", "N", "Ga", "Ga", "Ga", "N", "N", "N", "Ga", "Ga", "Ga", "N", "N", "N", "Ga", "Ga", "Ga", "N", "N", "N", "Ga", "Ga", "Ga", "N", "N", "N", "Ga", "Ga", "Ga", "N", "Ga", "Ga", "N", "N", "Ga", "N", "Mg", "Ga", "Ga", "N", "N", "Mg", "Mg", "Mg", "Cu", "Cu", "Mg", "Mg", "Mg", "Mg", "Cu", "Cu", "Mg", "Mg", "Mg"], "cartesian_positions_angstrom": [[-3.974, 2.305, -14.997], [-1.593, 3.702, -14.38], [-3.999, -0.455, -14.361], [-1.584, 0.918, -13.655], [-3.17, -1.798, -12.165], [-0.03, 3.657, -12.164], [-4.72, 2.727, -10.823], [-3.241, -0.033, -10.786], [-1.591, 2.828, -10.783], [-3.132, 1.812, -10.044], [-0.05, 1.806, -10.034], [-1.586, -0.854, -10.033], [-3.177, 1.837, -8.112], [-0.007, 1.833, -8.107], [-1.588, -0.906, -8.107], [-3.191, 0.0, -7.453], [-1.592, 2.768, -7.453], [-4.773, 2.759, -7.447], [-3.189, -0.0, -5.515], [0.004, -0.001, -5.512], [-1.593, 2.764, -5.516], [0.001, 1.842, -4.862], [-1.593, -0.919, -4.862], [-3.185, 1.841, -4.861], [0.0, 1.841, -2.917], [-1.594, -0.92, -2.917], [-3.188, 1.841, -2.917], [-3.188, 0.0, -2.277], [0.0, 0.0, -2.277], [-1.594, 2.761, -2.277], [-3.188, 0.0, -0.32], [0.0, 0.0, -0.32], [-1.594, 2.761, -0.32], [0.0, 1.841, 0.32], [-1.594, -0.92, 0.32], [-3.188, 1.841, 0.32], [0.0, 1.841, 2.277], [-1.594, -0.92, 2.277], [-3.188, 1.841, 2.277], [-3.188, 0.0, 2.917], [0.0, 0.0, 2.917], [-1.594, 2.761, 2.917], [-3.194, -0.001, 4.893], [0.011, -0.025, 4.87], [-1.613, 2.781, 4.874], [-0.017, 1.83, 5.576], [-1.6, -0.894, 5.507], [-3.172, 1.823, 5.517], [-1.433, 4.692, 7.549], [-1.198, 2.74, 7.759], [-4.609, 3.126, 7.762], [-3.03, 1.936, 7.585], [0.166, 1.96, 8.928], [-2.894, 0.144, 8.492], [-2.594, 0.281, 10.465], [-2.653, 2.182, 11.147], [-4.335, -0.599, 10.834], [-1.073, 4.998, 11.205], [-4.313, -2.328, 11.661], [-0.971, 3.188, 11.64], [-4.128, 3.278, 13.686], [-0.921, 3.182, 13.678], [-2.54, 0.463, 15.013], [-0.145, 1.85, 15.748], [-2.525, 3.227, 15.743], [-0.144, 4.612, 16.398], [-1.725, 1.838, 17.943], [-3.349, -0.922, 17.944], [-0.14, 4.584, 19.504], [-2.525, 0.454, 20.126], [-0.151, 1.825, 20.178], [-2.538, 3.213, 20.809], [-0.948, 0.428, 22.352], [-4.098, 0.445, 22.351]]}, "structure_relaxed_in_r2scan": {"lattice_angstrom": [[0.0, 5.523, 0.0], [-4.783, -2.761, 0.0], [1.433, 0.875, 38.91]], "species": ["Mg", "Cu", "Cu", "Mg", "Mg", "Mg", "N", "N", "N", "Ga", "Ga", "Ga", "N", "N", "N", "Ga", "Ga", "Ga", "N", "N", "N", "Ga", "Ga", "Ga", "N", "N", "N", "Ga", "Ga", "Ga", "N", "N", "N", "Ga", "Ga", "Ga", "N", "N", "N", "Ga", "Ga", "Ga", "N", "N", "N", "Ga", "Ga", "Ga", "N", "Ga", "Ga", "N", "N", "Ga", "N", "Mg", "Ga", "Ga", "N", "N", "Mg", "Mg", "Mg", "Cu", "Cu", "Mg", "Mg", "Mg", "Mg", "Cu", "Cu", "Mg", "Mg", "Mg"], "cartesian_positions_angstrom": [[-3.97, 2.307, -15.041], [-1.593, 3.708, -14.406], [-3.983, -0.449, -14.382], [-1.577, 0.932, -13.836], [-3.171, -1.805, -12.219], [-0.033, 3.667, -12.218], [-4.722, 2.726, -10.784], [-3.25, -0.034, -10.758], [-1.596, 2.832, -10.753], [-3.141, 1.813, -10.053], [-0.052, 1.809, -10.048], [-1.593, -0.858, -10.046], [-3.181, 1.835, -8.097], [-0.011, 1.832, -8.095], [-1.593, -0.907, -8.094], [-3.195, -0.002, -7.464], [-1.596, 2.766, -7.465], [-4.777, 2.758, -7.458], [-3.191, -0.001, -5.508], [0.001, -0.001, -5.505], [-1.595, 2.763, -5.509], [-0.001, 1.841, -4.871], [-1.595, -0.92, -4.872], [-3.188, 1.84, -4.871], [0.0, 1.841, -2.917], [-1.594, -0.92, -2.917], [-3.188, 1.841, -2.917], [-3.188, 0.0, -2.277], [0.0, 0.0, -2.277], [-1.594, 2.761, -2.277], [-3.188, 0.0, -0.32], [0.0, 0.0, -0.32], [-1.594, 2.761, -0.32], [0.0, 1.841, 0.32], [-1.594, -0.92, 0.32], [-3.188, 1.841, 0.32], [0.0, 1.841, 2.277], [-1.594, -0.92, 2.277], [-3.188, 1.841, 2.277], [-3.188, 0.0, 2.917], [0.0, 0.0, 2.917], [-1.594, 2.761, 2.917], [-3.192, 0.002, 4.895], [0.013, -0.04, 4.846], [-1.601, 2.779, 4.882], [-0.006, 1.811, 5.57], [-1.597, -0.89, 5.512], [-3.168, 1.832, 5.524], [-1.47, 4.758, 7.553], [-1.318, 2.858, 7.89], [-4.648, 3.202, 7.738], [-3.061, 2.003, 7.575], [0.109, 2.041, 8.881], [-2.939, 0.225, 8.511], [-2.633, 0.331, 10.433], [-2.689, 2.166, 11.288], [-4.372, -0.551, 10.829], [-1.119, 5.047, 11.222], [-4.344, -2.283, 11.603], [-1.009, 3.232, 11.6], [-4.228, 3.318, 13.67], [-0.965, 3.269, 13.672], [-2.579, 0.531, 14.946], [-0.18, 1.912, 15.736], [-2.591, 3.285, 15.73], [-0.194, 4.665, 16.382], [-1.76, 1.895, 17.894], [-3.379, -0.86, 17.901], [-0.155, 4.613, 19.466], [-2.53, 0.494, 20.073], [-0.178, 1.853, 20.135], [-2.559, 3.255, 20.78], [-0.955, 0.432, 22.304], [-4.117, 0.47, 22.299]]}}, {"contact_face": "(011)", "contact_strains_percent": [5.7, -5.7], "area_angstrom2": 52.8, "formula": "Cu12Ga48Mg29N50", "electron_barrier_eV": 1.53, "hole_barrier_eV": 1.63, "interface_energy_J_per_m2": 1.34, "rough_electron_barrier_at_the_opposite_face_eV": 1.25, "depth_of_the_deepest_atom_whose_bonding_differs_from_the_bulks_angstrom": 5.2, "k_mesh": [6, 4, 1], "largest_force_eV_per_angstrom": 0.254, "relaxation_settled": true, "thickest_mixed_layer_angstrom": 1.2, "contact_atoms": 41, "contact_atoms_over_3.6_angstrom_from_the_semiconductors": 29, "structure_from_the_learned_potential": {"lattice_angstrom": [[0.0, 5.523, 0.0], [-9.565, 0.0, 0.0], [-0.083, 0.793, 36.045]], "species": ["Mg", "Mg", "Cu", "Cu", "Mg", "Mg", "Mg", "Cu", "Mg", "Mg", "Mg", "N", "N", "N", "N", "N", "N", "Ga", "Ga", "Ga", "Ga", "Ga", "Ga", "N", "N", "N", "N", "N", "N", "Ga", "Ga", "Ga", "Ga", "Ga", "Ga", "N", "N", "N", "N", "N", "N", "Ga", "Ga", "Ga", "Ga", "Ga", "Ga", "N", "N", "N", "N", "N", "N", "Ga", "Ga", "Ga", "Ga", "Ga", "Ga", "N", "N", "N", "N", "N", "N", "Ga", "Ga", "Ga", "Ga", "Ga", "Ga", "N", "N", "N", "N", "N", "N", "Ga", "Ga", "Ga", "Ga", "Ga", "Ga", "N", "N", "N", "N", "N", "N", "Ga", "Ga", "Ga", "Ga", "Ga", "Ga", "Ga", "Ga", "N", "N", "N", "N", "Ga", "Ga", "N", "Ga", "N", "Ga", "Mg", "N", "Mg", "Mg", "N", "Mg", "Mg", "Cu", "Mg", "Mg", "Cu", "Cu", "Mg", "Mg", "Mg", "Mg", "Cu", "Cu", "Mg", "Mg", "Mg", "Mg", "Cu", "Cu", "Mg", "Mg", "Mg", "Mg", "Cu", "Cu", "Mg", "Mg"], "cartesian_positions_angstrom": [[-0.995, 1.26, -14.923], [-5.836, 5.382, -14.68], [-6.497, 2.627, -14.594], [-1.674, 4.113, -14.58], [-8.616, 4.008, -14.316], [-3.917, 2.667, -14.253], [-3.198, 5.416, -12.76], [-0.527, 5.403, -12.71], [-1.266, 2.732, -12.504], [-7.754, 1.051, -12.235], [-6.226, 3.628, -12.066], [-6.433, 5.467, -10.823], [-7.886, 2.685, -10.807], [-9.528, 0.032, -10.8], [-3.202, 0.037, -10.72], [-4.834, 2.807, -10.712], [-1.569, 2.788, -10.567], [-3.224, 1.89, -10.108], [-8.007, 4.535, -10.068], [-1.605, 4.653, -10.063], [-9.54, 1.85, -10.018], [-4.752, 4.634, -10.031], [-6.307, 1.77, -9.986], [-7.979, 4.58, -8.123], [-3.198, 1.855, -8.122], [-1.589, 4.632, -8.105], [-9.544, 1.835, -8.088], [-4.785, 4.616, -8.091], [-6.37, 1.816, -8.069], [-1.599, 2.773, -7.493], [-4.77, 2.766, -7.457], [-3.185, 0.027, -7.464], [-9.563, 5.519, -7.451], [-7.963, 2.751, -7.444], [-6.384, 5.501, -7.444], [-6.381, -0.005, -5.502], [-7.968, 2.761, -5.502], [-3.188, 0.004, -5.51], [-4.781, 2.763, -5.508], [0.005, -0.001, -5.506], [-1.592, 2.764, -5.527], [-7.972, 4.6, -4.86], [-0.004, 1.843, -4.871], [-4.778, 4.603, -4.867], [-6.372, 1.84, -4.866], [-1.595, 4.601, -4.872], [-3.182, 1.845, -4.871], [-7.971, 4.602, -2.917], [0.0, 1.841, -2.917], [-4.783, 4.602, -2.917], [-6.377, 1.841, -2.917], [-1.594, 4.602, -2.917], [-3.188, 1.841, -2.917], [-6.377, 0.0, -2.277], [-7.971, 2.761, -2.277], [-3.188, 0.0, -2.277], [-4.783, 2.761, -2.277], [0.0, 0.0, -2.277], [-1.594, 2.761, -2.277], [-6.377, 0.0, -0.32], [-7.971, 2.761, -0.32], [-3.188, 0.0, -0.32], [-4.783, 2.761, -0.32], [0.0, 0.0, -0.32], [-1.594, 2.761, -0.32], [-7.971, 4.602, 0.32], [0.0, 1.841, 0.32], [-4.783, 4.602, 0.32], [-6.377, 1.841, 0.32], [-1.594, 4.602, 0.32], [-3.188, 1.841, 0.32], [-7.971, 4.602, 2.277], [0.0, 1.841, 2.277], [-4.783, 4.602, 2.277], [-6.377, 1.841, 2.277], [-1.594, 4.602, 2.277], [-3.188, 1.841, 2.277], [-6.377, 0.0, 2.917], [-7.971, 2.761, 2.917], [-3.188, 0.0, 2.917], [-4.783, 2.761, 2.917], [0.0, 0.0, 2.917], [-1.594, 2.761, 2.917], [-6.345, 0.007, 4.877], [-8.03, 2.782, 4.826], [-3.144, 0.045, 4.841], [-4.793, 2.777, 4.892], [0.019, -0.04, 4.91], [-1.631, 2.718, 4.917], [-7.903, 4.6, 5.519], [-0.015, 1.81, 5.503], [-4.738, 4.631, 5.567], [-6.398, 1.858, 5.535], [-1.614, 4.564, 5.476], [-3.25, 1.852, 5.61], [-0.052, 5.233, 7.898], [-7.497, 2.43, 7.571], [-7.878, 4.408, 7.559], [-1.736, 4.431, 7.466], [-9.467, 1.638, 7.509], [-3.329, 1.692, 7.721], [-3.634, -0.313, 7.705], [-1.571, 2.597, 8.201], [-6.688, 1.639, 9.154], [-6.674, 5.167, 8.992], [-4.866, 4.424, 9.007], [-4.684, 2.441, 9.005], [-8.925, 1.5, 9.797], [-0.97, 2.695, 9.998], [-6.444, 2.177, 11.107], [-4.53, 4.468, 11.021], [-4.338, 2.342, 10.988], [-9.674, 4.21, 10.922], [-2.308, 2.131, 11.315], [-7.252, 5.064, 11.628], [-4.549, 1.931, 13.028], [0.21, 0.806, 13.0], [-5.465, 4.923, 13.394], [-0.657, 3.395, 13.473], [-7.655, 3.471, 13.696], [-2.797, 4.872, 13.628], [-2.227, 2.078, 15.035], [-7.009, 0.718, 15.002], [-4.406, 0.678, 15.386], [-9.198, 2.088, 15.412], [-5.076, 3.431, 15.593], [-0.314, 4.889, 15.646], [-2.932, 4.815, 17.125], [-7.697, 3.484, 17.107], [-3.582, 2.083, 17.404], [-8.35, 0.699, 17.389], [-5.757, 0.617, 17.736], [-0.98, 2.147, 17.774], [-0.429, 4.907, 19.048], [-5.217, 3.375, 19.067], [-2.62, 3.486, 19.449], [-7.374, 4.839, 19.422], [-3.333, 0.723, 19.741], [-7.988, 2.022, 19.703]]}, "structure_relaxed_in_r2scan": {"lattice_angstrom": [[0.0, 5.523, 0.0], [-9.565, 0.0, 0.0], [-0.193, 0.818, 36.43]], "species": ["Mg", "Mg", "Cu", "Cu", "Mg", "Mg", "Mg", "Cu", "Mg", "Mg", "Mg", "N", "N", "N", "N", "N", "N", "Ga", "Ga", "Ga", "Ga", "Ga", "Ga", "N", "N", "N", "N", "N", "N", "Ga", "Ga", "Ga", "Ga", "Ga", "Ga", "N", "N", "N", "N", "N", "N", "Ga", "Ga", "Ga", "Ga", "Ga", "Ga", "N", "N", "N", "N", "N", "N", "Ga", "Ga", "Ga", "Ga", "Ga", "Ga", "N", "N", "N", "N", "N", "N", "Ga", "Ga", "Ga", "Ga", "Ga", "Ga", "N", "N", "N", "N", "N", "N", "Ga", "Ga", "Ga", "Ga", "Ga", "Ga", "N", "N", "N", "N", "N", "N", "Ga", "Ga", "Ga", "Ga", "Ga", "Ga", "Ga", "Ga", "N", "N", "N", "N", "Ga", "Ga", "N", "Ga", "N", "Ga", "Mg", "N", "Mg", "Mg", "N", "Mg", "Mg", "Cu", "Mg", "Mg", "Cu", "Cu", "Mg", "Mg", "Mg", "Mg", "Cu", "Cu", "Mg", "Mg", "Mg", "Mg", "Cu", "Cu", "Mg", "Mg", "Mg", "Mg", "Cu", "Cu", "Mg", "Mg"], "cartesian_positions_angstrom": [[-0.966, 1.288, -14.987], [-5.834, 5.38, -14.706], [-6.486, 2.639, -14.634], [-1.69, 4.134, -14.623], [-8.588, 4.023, -14.366], [-3.905, 2.698, -14.347], [-3.228, 5.412, -12.751], [-0.546, 5.396, -12.723], [-1.286, 2.728, -12.527], [-7.763, 1.027, -12.214], [-6.241, 3.624, -12.073], [-6.435, 5.462, -10.799], [-7.881, 2.676, -10.785], [-9.528, 0.03, -10.804], [-3.21, 0.037, -10.712], [-4.839, 2.808, -10.702], [-1.571, 2.789, -10.582], [-3.224, 1.891, -10.112], [-8.01, 4.53, -10.066], [-1.608, 4.653, -10.078], [-9.545, 1.852, -10.03], [-4.76, 4.631, -10.026], [-6.306, 1.768, -9.981], [-7.983, 4.579, -8.116], [-3.198, 1.855, -8.118], [-1.591, 4.63, -8.11], [-9.548, 1.833, -8.09], [-4.788, 4.614, -8.079], [-6.371, 1.815, -8.057], [-1.6, 2.772, -7.498], [-4.771, 2.764, -7.456], [-3.186, 0.025, -7.467], [-9.567, 5.517, -7.454], [-7.967, 2.748, -7.446], [-6.387, 5.499, -7.442], [-6.383, -0.007, -5.497], [-7.97, 2.76, -5.501], [-3.188, 0.004, -5.51], [-4.782, 2.762, -5.503], [0.002, -0.001, -5.506], [-1.593, 2.764, -5.527], [-7.974, 4.6, -4.861], [-0.005, 1.843, -4.872], [-4.779, 4.603, -4.868], [-6.374, 1.839, -4.868], [-1.596, 4.601, -4.874], [-3.183, 1.844, -4.873], [-7.971, 4.602, -2.917], [0.0, 1.841, -2.917], [-4.783, 4.602, -2.917], [-6.377, 1.841, -2.917], [-1.594, 4.602, -2.917], [-3.188, 1.841, -2.917], [-6.377, 0.0, -2.277], [-7.971, 2.761, -2.277], [-3.188, 0.0, -2.277], [-4.783, 2.761, -2.277], [0.0, 0.0, -2.277], [-1.594, 2.761, -2.277], [-6.377, 0.0, -0.32], [-7.971, 2.761, -0.32], [-3.188, 0.0, -0.32], [-4.783, 2.761, -0.32], [0.0, 0.0, -0.32], [-1.594, 2.761, -0.32], [-7.971, 4.602, 0.32], [0.0, 1.841, 0.32], [-4.783, 4.602, 0.32], [-6.377, 1.841, 0.32], [-1.594, 4.602, 0.32], [-3.188, 1.841, 0.32], [-7.971, 4.602, 2.277], [0.0, 1.841, 2.277], [-4.783, 4.602, 2.277], [-6.377, 1.841, 2.277], [-1.594, 4.602, 2.277], [-3.188, 1.841, 2.277], [-6.377, 0.0, 2.917], [-7.971, 2.761, 2.917], [-3.188, 0.0, 2.917], [-4.783, 2.761, 2.917], [0.0, 0.0, 2.917], [-1.594, 2.761, 2.917], [-6.338, 0.009, 4.868], [-8.025, 2.778, 4.816], [-3.13, 0.046, 4.825], [-4.784, 2.778, 4.881], [0.025, -0.043, 4.91], [-1.624, 2.717, 4.916], [-7.884, 4.592, 5.507], [-0.005, 1.811, 5.494], [-4.725, 4.632, 5.584], [-6.382, 1.86, 5.534], [-1.621, 4.562, 5.481], [-3.252, 1.844, 5.617], [-0.032, 5.24, 7.828], [-7.484, 2.434, 7.568], [-7.87, 4.401, 7.554], [-1.712, 4.43, 7.48], [-9.456, 1.638, 7.501], [-3.313, 1.694, 7.723], [-3.642, -0.315, 7.709], [-1.562, 2.59, 8.207], [-6.678, 1.64, 9.15], [-6.635, 5.186, 8.943], [-4.849, 4.434, 9.046], [-4.678, 2.453, 9.005], [-8.871, 1.505, 9.791], [-0.951, 2.647, 10.002], [-6.408, 2.042, 11.128], [-4.573, 4.434, 11.053], [-4.332, 2.322, 10.991], [-9.639, 4.11, 11.004], [-2.328, 2.11, 11.282], [-7.268, 5.042, 11.583], [-4.507, 1.983, 13.045], [0.244, 0.828, 12.998], [-5.513, 5.03, 13.39], [-0.688, 3.341, 13.551], [-7.655, 3.449, 13.668], [-2.811, 4.885, 13.66], [-2.254, 2.103, 15.179], [-7.037, 0.714, 15.115], [-4.438, 0.695, 15.485], [-9.195, 2.116, 15.54], [-5.13, 3.478, 15.613], [-0.352, 4.894, 15.72], [-2.982, 4.852, 17.295], [-7.712, 3.495, 17.277], [-3.674, 2.134, 17.546], [-8.437, 0.704, 17.574], [-5.826, 0.645, 17.883], [-1.045, 2.19, 17.942], [-0.513, 4.969, 19.368], [-5.294, 3.375, 19.344], [-2.683, 3.498, 19.69], [-7.438, 4.878, 19.639], [-3.436, 0.754, 19.989], [-8.065, 2.075, 19.957]]}}, {"contact_face": "(001)", "contact_strains_percent": [-5.7, -6.8], "area_angstrom2": 61.6, "formula": "Cu18Ga61Mg41N63", "electron_barrier_eV": 1.45, "hole_barrier_eV": 1.71, "interface_energy_J_per_m2": 1.01, "rough_electron_barrier_at_the_opposite_face_eV": 0.2, "depth_of_the_deepest_atom_whose_bonding_differs_from_the_bulks_angstrom": 5.2, "k_mesh": [4, 4, 1], "largest_force_eV_per_angstrom": 0.183, "relaxation_settled": false, "thickest_mixed_layer_angstrom": 2.7, "contact_atoms": 59, "contact_atoms_over_3.6_angstrom_from_the_semiconductors": 37, "structure_from_the_learned_potential": {"lattice_angstrom": [[-1.594, 8.284, 0.0], [-6.377, -5.523, 0.0], [2.834, 3.414, 39.346]], "species": ["Mg", "Mg", "Mg", "Cu", "Cu", "Cu", "Cu", "Cu", "Cu", "Mg", "Mg", "Mg", "Mg", "Mg", "Mg", "Mg", "N", "N", "N", "N", "N", "N", "N", "Ga", "Ga", "Ga", "Ga", "Mg", "Ga", "Ga", "N", "N", "N", "N", "N", "N", "N", "Ga", "Ga", "Ga", "Ga", "Ga", "Ga", "Ga", "N", "N", "N", "N", "N", "N", "N", "Ga", "Ga", "Ga", "Ga", "Ga", "Ga", "Ga", "N", "N", "N", "N", "N", "N", "N", "Ga", "Ga", "Ga", "Ga", "Ga", "Ga", "Ga", "N", "N", "N", "N", "N", "N", "N", "Ga", "Ga", "Ga", "Ga", "Ga", "Ga", "Ga", "N", "N", "N", "N", "N", "N", "N", "Ga", "Ga", "Ga", "Ga", "Ga", "Ga", "Ga", "N", "N", "N", "N", "N", "N", "N", "Ga", "Ga", "Ga", "Ga", "Ga", "Ga", "Ga", "N", "Ga", "N", "Ga", "Ga", "N", "Ga", "N", "Ga", "N", "Ga", "Ga", "N", "N", "N", "Ga", "N", "N", "Mg", "Ga", "Mg", "Ga", "Ga", "Ga", "N", "N", "N", "N", "Mg", "Mg", "Mg", "Mg", "Ga", "Mg", "Mg", "Mg", "Cu", "Cu", "Cu", "Cu", "Cu", "Cu", "Mg", "Mg", "Mg", "Mg", "Mg", "Mg", "Mg", "Mg", "Mg", "Mg", "Mg", "Mg", "Cu", "Cu", "Cu", "Cu", "Cu", "Cu", "Mg", "Mg", "Mg", "Mg", "Mg", "Mg", "Mg", "Mg", "Mg"], "cartesian_positions_angstrom": [[-6.458, -0.413, -15.066], [-4.963, 4.247, -15.113], [-2.162, -0.149, -14.936], [-1.172, 2.739, -14.408], [-6.11, -4.69, -14.378], [-5.912, 1.996, -14.368], [-2.552, 4.794, -14.407], [-3.478, 2.161, -14.334], [-5.058, -2.397, -14.294], [-1.545, 6.701, -12.746], [-3.143, -1.881, -12.363], [-4.732, 0.891, -12.314], [-1.59, 1.04, -12.271], [-6.311, 3.74, -12.24], [-6.414, -1.781, -12.209], [-3.167, 3.672, -12.18], [-3.179, -0.092, -10.995], [-1.526, 2.813, -10.908], [-4.838, 2.814, -10.908], [-0.018, 0.01, -10.873], [-6.327, -0.001, -10.866], [-3.215, 5.485, -10.824], [-4.777, -2.776, -10.805], [-1.592, -0.947, -10.09], [-6.378, 1.846, -10.079], [-1.574, 4.641, -10.053], [-4.729, -0.929, -10.042], [-3.192, 1.825, -10.004], [-6.385, -3.665, -10.018], [-4.793, 4.583, -9.99], [-1.597, -0.92, -8.16], [-6.375, 1.844, -8.153], [-1.584, 4.607, -8.136], [-4.764, -0.917, -8.129], [-6.381, -3.676, -8.114], [-4.784, 4.595, -8.09], [-3.187, 1.839, -8.027], [-1.595, 8.279, -7.468], [-6.367, 0.006, -7.465], [-3.182, 5.529, -7.458], [-4.77, 2.744, -7.43], [-3.175, 0.016, -7.434], [-1.612, 2.761, -7.435], [-4.783, -2.757, -7.442], [-4.784, -2.759, -5.516], [-6.372, 0.004, -5.531], [-3.184, -0.011, -5.504], [-4.792, 2.764, -5.5], [-0.002, -0.002, -5.532], [-1.585, 2.769, -5.504], [-3.183, 5.523, -5.525], [-6.376, -3.683, -4.859], [-1.588, 4.606, -4.859], [-4.782, -0.919, -4.858], [-6.38, 1.842, -4.858], [-1.59, -0.923, -4.857], [-3.187, 1.841, -4.863], [-4.78, 4.604, -4.86], [-6.377, -3.682, -2.917], [-1.594, 4.602, -2.917], [-4.783, -0.92, -2.917], [-6.377, 1.841, -2.917], [-1.594, -0.92, -2.917], [-3.188, 1.841, -2.917], [-4.783, 4.602, -2.917], [-4.783, -2.761, -2.277], [-6.377, 0.0, -2.277], [-3.188, 0.0, -2.277], [-4.783, 2.761, -2.277], [0.0, 0.0, -2.277], [-1.594, 2.761, -2.277], [-3.188, 5.522, -2.277], [-4.783, -2.761, -0.32], [-6.377, 0.0, -0.32], [-3.188, 0.0, -0.32], [-4.783, 2.761, -0.32], [0.0, 0.0, -0.32], [-1.594, 2.761, -0.32], [-3.188, 5.522, -0.32], [-6.377, -3.682, 0.32], [-1.594, 4.602, 0.32], [-4.783, -0.92, 0.32], [-6.377, 1.841, 0.32], [-1.594, -0.92, 0.32], [-3.188, 1.841, 0.32], [-4.783, 4.602, 0.32], [-6.377, -3.682, 2.277], [-1.594, 4.602, 2.277], [-4.783, -0.92, 2.277], [-6.377, 1.841, 2.277], [-1.594, -0.92, 2.277], [-3.188, 1.841, 2.277], [-4.783, 4.602, 2.277], [-4.783, -2.761, 2.917], [-6.377, 0.0, 2.917], [-3.188, 0.0, 2.917], [-4.783, 2.761, 2.917], [0.0, 0.0, 2.917], [-1.594, 2.761, 2.917], [-3.188, 5.522, 2.917], [-4.771, -2.723, 4.886], [-6.401, 0.001, 4.908], [-3.194, -0.003, 4.92], [-4.786, 2.738, 4.875], [0.008, 0.002, 4.913], [-1.596, 2.7, 4.828], [-3.192, 5.54, 4.855], [-6.349, -3.666, 5.468], [-1.633, 4.565, 5.526], [-4.804, -0.882, 5.548], [-6.382, 1.831, 5.547], [-1.592, -0.922, 5.525], [-3.188, 1.835, 5.504], [-4.768, 4.608, 5.566], [-1.576, -0.866, 7.537], [-1.565, 3.248, 7.602], [-4.754, -0.81, 7.588], [-4.634, -2.702, 7.942], [-4.742, 3.193, 7.722], [-6.324, 1.984, 7.571], [-3.223, 5.573, 8.113], [-6.345, -3.502, 7.492], [-1.583, 8.444, 8.137], [-3.147, 2.021, 7.612], [-6.227, 0.212, 8.458], [-3.132, 0.12, 8.25], [-1.603, 4.805, 8.794], [-4.799, 4.768, 9.012], [0.075, 0.371, 10.07], [-6.245, -3.395, 10.761], [-3.011, 0.099, 10.215], [-6.077, 0.326, 10.427], [-2.983, 2.107, 10.614], [-1.384, 4.937, 10.708], [-6.214, 2.295, 10.869], [-4.7, 4.891, 10.959], [-4.55, -0.476, 11.293], [-1.373, -0.521, 11.01], [-4.739, -2.46, 11.448], [-1.329, 3.118, 11.456], [-3.0, 5.824, 11.484], [-4.464, 3.079, 11.652], [-2.796, 3.666, 12.893], [-6.145, -2.29, 13.111], [-4.926, 1.79, 13.267], [-3.363, 6.512, 13.422], [-7.666, 2.903, 13.557], [-2.269, 0.924, 14.416], [-7.023, 0.145, 14.644], [-5.503, 4.642, 14.6], [-1.464, 3.331, 15.297], [-3.808, 2.81, 15.426], [-5.466, -1.728, 15.598], [-3.111, -1.349, 15.586], [-6.242, 2.395, 15.57], [-2.31, 7.45, 15.642], [-6.314, -4.029, 16.368], [-3.078, 5.102, 16.375], [-4.617, 0.576, 16.434], [-2.033, -0.404, 17.938], [-6.824, -1.278, 17.854], [-5.185, 3.307, 17.87], [-4.166, -2.211, 17.938], [-2.521, 2.386, 17.847], [-7.321, 1.486, 17.915], [-6.264, -4.04, 19.371], [-4.674, 0.526, 19.422], [-3.079, 5.148, 19.374], [-2.288, 1.009, 20.222], [-7.058, 0.077, 20.26], [-5.466, 4.697, 20.235], [-3.09, -1.304, 20.314], [-1.48, 3.318, 20.234], [-6.252, 2.384, 20.229], [-2.281, 7.446, 21.143], [-5.479, -1.759, 21.291], [-3.864, 2.866, 21.19], [-1.239, 1.909, 22.514], [-6.012, 1.048, 22.632], [-4.441, 5.597, 22.674], [-3.324, 0.094, 22.642], [-1.732, 4.709, 22.64], [-6.539, 3.762, 22.476]]}, "structure_relaxed_in_r2scan": {"lattice_angstrom": [[-1.594, 8.284, 0.0], [-6.377, -5.523, 0.0], [2.349, 3.862, 39.441]], "species": ["Mg", "Mg", "Mg", "Cu", "Cu", "Cu", "Cu", "Cu", "Cu", "Mg", "Mg", "Mg", "Mg", "Mg", "Mg", "Mg", "N", "N", "N", "N", "N", "N", "N", "Ga", "Ga", "Ga", "Ga", "Mg", "Ga", "Ga", "N", "N", "N", "N", "N", "N", "N", "Ga", "Ga", "Ga", "Ga", "Ga", "Ga", "Ga", "N", "N", "N", "N", "N", "N", "N", "Ga", "Ga", "Ga", "Ga", "Ga", "Ga", "Ga", "N", "N", "N", "N", "N", "N", "N", "Ga", "Ga", "Ga", "Ga", "Ga", "Ga", "Ga", "N", "N", "N", "N", "N", "N", "N", "Ga", "Ga", "Ga", "Ga", "Ga", "Ga", "Ga", "N", "N", "N", "N", "N", "N", "N", "Ga", "Ga", "Ga", "Ga", "Ga", "Ga", "Ga", "N", "N", "N", "N", "N", "N", "N", "Ga", "Ga", "Ga", "Ga", "Ga", "Ga", "Ga", "N", "Ga", "N", "Ga", "Ga", "N", "Ga", "N", "Ga", "N", "Ga", "Ga", "N", "N", "N", "Ga", "N", "N", "Mg", "Ga", "Mg", "Ga", "Ga", "Ga", "N", "N", "N", "N", "Mg", "Mg", "Mg", "Mg", "Ga", "Mg", "Mg", "Mg", "Cu", "Cu", "Cu", "Cu", "Cu", "Cu", "Mg", "Mg", "Mg", "Mg", "Mg", "Mg", "Mg", "Mg", "Mg", "Mg", "Mg", "Mg", "Cu", "Cu", "Cu", "Cu", "Cu", "Cu", "Mg", "Mg", "Mg", "Mg", "Mg", "Mg", "Mg", "Mg", "Mg"], "cartesian_positions_angstrom": [[-6.375, -0.494, -15.161], [-4.93, 4.242, -15.171], [-2.169, 0.012, -15.028], [-1.088, 2.619, -14.434], [-5.992, -4.731, -14.454], [-5.808, 1.937, -14.472], [-2.491, 4.541, -14.485], [-3.45, 2.194, -14.342], [-5.012, -2.432, -14.272], [-1.699, 6.717, -13.431], [-3.118, -1.832, -12.424], [-4.766, 0.862, -12.348], [-1.554, 0.99, -12.272], [-6.352, 3.704, -12.239], [-6.42, -1.743, -12.226], [-3.176, 3.699, -12.17], [-3.173, -0.092, -10.964], [-1.529, 2.824, -10.895], [-4.859, 2.815, -10.904], [-0.024, 0.069, -10.791], [-6.295, -0.021, -10.796], [-3.241, 5.461, -10.768], [-4.792, -2.781, -10.749], [-1.577, -0.956, -10.118], [-6.406, 1.837, -10.111], [-1.575, 4.652, -10.068], [-4.72, -0.939, -10.034], [-3.205, 1.824, -10.031], [-6.397, -3.644, -9.999], [-4.815, 4.582, -9.99], [-1.597, -0.923, -8.153], [-6.38, 1.842, -8.149], [-1.588, 4.608, -8.126], [-4.76, -0.921, -8.1], [-6.389, -3.667, -8.077], [-4.792, 4.589, -8.069], [-3.19, 1.839, -8.033], [-1.598, 8.278, -7.48], [-6.368, 0.005, -7.477], [-3.187, 5.527, -7.471], [-4.78, 2.738, -7.444], [-3.17, 0.013, -7.445], [-1.619, 2.767, -7.44], [-4.785, -2.758, -7.438], [-4.784, -2.76, -5.501], [-6.373, 0.003, -5.526], [-3.182, -0.009, -5.499], [-4.793, 2.76, -5.497], [-0.003, -0.003, -5.527], [-1.591, 2.77, -5.495], [-3.185, 5.522, -5.522], [-6.379, -3.684, -4.864], [-1.59, 4.607, -4.864], [-4.782, -0.918, -4.862], [-6.382, 1.841, -4.864], [-1.591, -0.924, -4.862], [-3.19, 1.84, -4.867], [-4.781, 4.602, -4.864], [-6.377, -3.682, -2.917], [-1.594, 4.602, -2.917], [-4.783, -0.92, -2.917], [-6.377, 1.841, -2.917], [-1.594, -0.92, -2.917], [-3.188, 1.841, -2.917], [-4.783, 4.602, -2.917], [-4.783, -2.761, -2.277], [-6.377, 0.0, -2.277], [-3.188, 0.0, -2.277], [-4.783, 2.761, -2.277], [0.0, 0.0, -2.277], [-1.594, 2.761, -2.277], [-3.188, 5.522, -2.277], [-4.783, -2.761, -0.32], [-6.377, 0.0, -0.32], [-3.188, 0.0, -0.32], [-4.783, 2.761, -0.32], [0.0, 0.0, -0.32], [-1.594, 2.761, -0.32], [-3.188, 5.522, -0.32], [-6.377, -3.682, 0.32], [-1.594, 4.602, 0.32], [-4.783, -0.92, 0.32], [-6.377, 1.841, 0.32], [-1.594, -0.92, 0.32], [-3.188, 1.841, 0.32], [-4.783, 4.602, 0.32], [-6.377, -3.682, 2.277], [-1.594, 4.602, 2.277], [-4.783, -0.92, 2.277], [-6.377, 1.841, 2.277], [-1.594, -0.92, 2.277], [-3.188, 1.841, 2.277], [-4.783, 4.602, 2.277], [-4.783, -2.761, 2.917], [-6.377, 0.0, 2.917], [-3.188, 0.0, 2.917], [-4.783, 2.761, 2.917], [0.0, 0.0, 2.917], [-1.594, 2.761, 2.917], [-3.188, 5.522, 2.917], [-4.755, -2.723, 4.887], [-6.388, -0.0, 4.897], [-3.213, -0.008, 4.908], [-4.792, 2.713, 4.821], [0.006, 0.029, 4.906], [-1.581, 2.703, 4.812], [-3.187, 5.558, 4.838], [-6.331, -3.632, 5.525], [-1.625, 4.571, 5.539], [-4.812, -0.901, 5.611], [-6.394, 1.836, 5.538], [-1.601, -0.894, 5.514], [-3.185, 1.841, 5.486], [-4.752, 4.585, 5.541], [-1.622, -0.818, 7.519], [-1.599, 3.257, 7.619], [-4.831, -0.769, 7.633], [-4.877, -2.532, 8.501], [-4.776, 3.224, 7.626], [-6.39, 2.043, 7.562], [-3.231, 5.596, 8.01], [-6.363, -3.439, 7.528], [-1.65, 8.523, 8.148], [-3.181, 2.038, 7.516], [-6.312, 0.272, 8.46], [-3.208, 0.186, 8.213], [-1.67, 4.829, 8.808], [-4.76, 4.771, 8.84], [-0.091, 0.406, 10.088], [-6.416, -3.482, 11.166], [-3.152, 0.206, 10.168], [-6.208, 0.417, 10.442], [-3.108, 2.15, 10.8], [-1.496, 4.988, 10.715], [-6.334, 2.367, 10.756], [-4.823, 4.938, 10.766], [-4.698, -0.532, 11.175], [-1.546, -0.545, 10.838], [-4.949, -2.403, 10.545], [-1.53, 3.264, 11.615], [-3.209, 5.9, 11.498], [-4.677, 3.199, 11.624], [-3.15, 4.077, 12.859], [-6.734, -2.009, 13.362], [-5.277, 2.142, 13.334], [-3.867, 6.964, 13.338], [-8.012, 3.332, 13.504], [-2.62, 1.41, 14.591], [-7.473, 0.589, 14.712], [-5.928, 5.106, 14.671], [-1.899, 3.795, 15.445], [-4.235, 3.268, 15.469], [-5.886, -1.264, 15.696], [-3.534, -0.876, 15.614], [-6.656, 2.829, 15.568], [-2.733, 7.9, 15.635], [-6.694, -3.591, 16.434], [-3.517, 5.576, 16.43], [-5.045, 1.029, 16.506], [-2.434, 0.049, 17.974], [-7.243, -0.84, 17.944], [-5.61, 3.764, 17.894], [-4.578, -1.762, 18.002], [-2.938, 2.834, 17.887], [-7.731, 1.931, 17.929], [-6.67, -3.595, 19.414], [-5.083, 0.977, 19.476], [-3.502, 5.598, 19.429], [-2.687, 1.456, 20.258], [-7.477, 0.526, 20.295], [-5.884, 5.128, 20.304], [-3.496, -0.851, 20.359], [-1.9, 3.757, 20.282], [-6.663, 2.832, 20.28], [-2.68, 7.905, 21.202], [-5.892, -1.339, 21.347], [-4.274, 3.306, 21.264], [-1.628, 2.342, 22.577], [-6.417, 1.457, 22.646], [-4.837, 6.044, 22.686], [-3.719, 0.546, 22.69], [-2.152, 5.139, 22.653], [-6.912, 4.194, 22.635]]}}], "notes_on_the_results": {"notes": ["the relaxation of cell 3 stopped before it had settled, so those values aren't a fully relaxed interface's", "at electron barriers under 0.29 eV the Fermi level is inside r²SCAN's own conduction band, whose electrons may hold the barrier up", "in 1 of its 3 cells the two crystals have mixed, so the interface isn't abrupt: the barrier there is that of the mixed layer found, and not of the contact's own crystal and face, and the interface energy includes the heat of that reaction, as far as this thin cell and short search let it go", "the search could add or remove atoms at the chemical potentials given, as if from a reservoir, and the interface energy includes what that gained; had the two crystals been their only source, with pure elements left over, the same cells would give 1.38 J/m², or less if those elements reacted in turn"]}, "run_times": ["structure search with the learned potential PET-MAD, 3 runs (74 to 183 atoms): 388 to 754 s each on 16 vCPUs (AMD EPYC, Intel Xeon).", "r²SCAN relaxation in our DFT code, 3 runs (74 to 183 atoms): 252 to 818 s each on 16 vCPUs (AMD EPYC, Intel Xeon).", "r²SCAN single point in our DFT code (74 atoms): 337 s on 16 vCPUs (Intel Xeon).", "r²SCAN single point in our DFT code, 2 runs (139 to 183 atoms): 265 to 346 s each on 16 vCPUs (AMD EPYC, Intel Xeon)."]}